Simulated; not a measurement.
{"formula": "Mn2(SO4)(OH)2", "space_group": "C2/c", "property": "refractive index and optical absorption", "method": {"name": "r²SCAN+U by independent particles, moved to HSE06's gap, without excitons, local fields, phonons or spin–orbit coupling", "program": "dft", "known_error": "We have no test on magnets, and in our tests on 54 other crystals with direct gaps over 1.2 eV, it missed the refractive index measured below the gap by 3% on average."}, "notes": ["In a magnet one shift for all transitions is crude, and those within an ion's own shell, which colour many such crystals, are missing.", "The onsets share the error of HSE06's gap. We have no test on such salts of divalent manganese, and in our tests on ten ionic halides without moments, to which it gave 4 to 6 eV, HSE06 was 1.1 to 2.6 eV narrower than the measured band gap.", "The remaining notes are on the crystal's structure and ground state.", "In our tests on oxides of divalent Mn or Ni, the gap in r²SCAN with a U was mostly too narrow, by up to 1.8 eV.", "r²SCAN+U can choose the wrong magnetic order, or give one to a crystal that really has none."], "values": {"refractive_index_at_long_wavelengths": 1.68, "electronic_permittivity": 2.81, "refractive_index_at_589_nm": 1.69, "refractive_index_at_589_nm_by_polarisation": {"at 25° from a": 1.68, "along b": 1.69, "at 50° from c": 1.7}, "birefringence_at_long_wavelengths": 0.021, "birefringence_at_589_nm": 0.021, "abbe_number": 59, "onset_of_direct_absorption_at_1_per_μm_eV": 5.78, "onset_above_band_gap_eV": 0.93, "onset_of_direct_absorption_at_10_per_μm_eV": 6.46, "direct_absorption_at_589_nm_per_μm": 0, "efficiency_of_an_ideal_solar_cell_0.5_μm_thick_by_direct_absorption_percent": 0.0}, "structure": {"cell": {"a": 11.275, "b": 7.486, "c": 6.138, "beta": 115.2}, "sites": [["Mn", "8f", 0.2509, 0.0975, 0.3187], ["H", "8f", 0.0921, 0.3619, 0.1959], ["S", "4e", 0, 0.8136, 0.25], ["O", "8f", 0.0482, 0.2981, 0.6066], ["O", "8f", 0.1092, 0.0712, 0.9149], ["O", "8f", 0.1855, 0.3668, 0.298]], "relaxed_in": "r²SCAN+U (U = 1.7 eV on Mn)", "starting_structure": "a measured one from the Crystallography Open Database"}, "ground_state": {"method": "r²SCAN+U", "program": "dft", "energy_above_hull_meV_per_atom": 0, "magnetic_order": "antiferromagnetic"}, "notes_on_the_results": {"notes": ["Every transition is moved up by 1.09 eV, which makes the least direct gap 4.95 eV, as in HSE06. The band gap in HSE06 is 4.85 eV, and without phonons nothing is absorbed between the two.", "The transition across r²SCAN+U's least direct gap is forbidden or nearly so: its Kane energy 2|p|²/m is under 0.01 eV. The first transition at that point whose mean Kane energy is 1 eV or more lies 2.96 eV higher.", "Direct absorption that is under 1 per μm, but can still matter in a thick piece, begins at the least direct gap of 4.95 eV.", "Some polarisation reaches 1 per μm at 5.63 eV, and at 5.94 eV all of them do, a spread of 0.32 eV. The first polarisation lies nearly perpendicular to the ab plane and the last along b, 90° apart.", "Up to 12 eV, the mean ε₂, smoothed, has peaks of 0.91 at 7.5 eV and 3.2 at 11.5 eV."]}, "run_times": {"this_property": ["HSE06 single point with band energies (44 atoms, 12 k-points, bands at 6 k-points, spin-polarised): 75 s on 16 vCPUs (AMD EPYC).", "r²SCAN+U single point with independent-particle optics, 2 runs (44 atoms, 90 k-points, spin-polarised): 1.7 min (1 k-point for the optics, 108 empty bands) and 47 min (151 empty bands) on 16 vCPUs (AMD EPYC).", "Together these used 13 vCPU-hours."]}}